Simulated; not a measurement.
{"formula": "K2Mn3Cl8", "space_group": "R-3m", "property": "effective masses", "method": {"name": "r²SCAN+U+rVV10 without spin–orbit coupling or phonons, as the bare bands' conductivity masses, averaged over each edge's carriers at 300 K", "program": "The DFT code and BoltzTraP2 26.3.1"}, "notes": ["A carrier's mass is the harmonic mean over directions.", "The distance to the next band is the least at one k-point, among the states within 0.1 eV of the edge.", "A density-of-states mass is that of one band with both spins which would hold as many carriers.", "The moments are held in their order, which a real crystal may have lost at 300 K. Another order, even of nearly the same energy, can halve or double a heavy mass.", "These masses can depend strongly on the U, and with the same U two codes differed by a quarter in one of our tests. Real carriers in such a crystal may hop as small polarons, which are left out.", "The remaining notes are on the crystal's structure and ground state.", "In our tests on five chlorides and bromides, the gap in r²SCAN with a U was up to 1.5 eV too narrow.", "r²SCAN+U+rVV10 can choose the wrong magnetic order, or give one to a crystal that really has none."], "caution": "Some of these results are doubtful; see the notes after them.", "values": {"electron_mass_mₑ": 2.8, "electron_masses_by_direction_mₑ": {"in the ab plane": 1.9, "along c": 37}, "electron_density_of_states_mass_mₑ": 4.8, "effective_density_of_conduction_states_at_300_K_per_cm3": 2.6e+20, "conduction_bottom_at": "Γ", "distance_to_the_next_conduction_band_of_its_spin_eV": 0.0, "distance_to_the_conduction_bottom_of_the_other_spin_eV": 0.03, "hole_mass_mₑ": 3.5, "hole_masses_by_direction_mₑ": {"in the ab plane": 2.4, "along c": 42}, "hole_density_of_states_mass_mₑ": 2.5, "effective_density_of_valence_states_at_300_K_per_cm3": 9.8e+19, "valence_top_at": "Γ", "distance_to_the_next_valence_band_of_its_spin_eV": 0.06, "distance_to_the_valence_top_of_the_other_spin_eV": 1.07}, "structure": {"cell": {"a": 7.518, "c": 21.273}, "sites": [["K", "6c", 0, 0, 0.3407], ["Mn", "9d", 0.5, 0, 0.5], ["Cl", "6c", 0, 0, 0.0991], ["Cl", "18h", 0.1581, 0.8419, 0.232]], "relaxed_in": "r²SCAN+U+rVV10 (U = 1.7 eV on Mn)", "starting_structure": "a calculated one, made by putting other elements into a structure from the Materials Project or the Crystallography Open Database and relaxing it with the learned potential PET-OMat"}, "ground_state": {"method": "r²SCAN+U+rVV10", "program": "dft", "energy_above_hull_meV_per_atom": 29, "magnetic_order": "ferromagnetic", "kind_of_order_is_decided_in_this_method": false}, "notes_on_the_results": {"notes": ["Two bands of one spin meet at the conduction bottom, to within 5 meV.", "The remaining notes are on the crystal's structure and ground state.", "The magnetic order is undecided, since the lowest states are too close to rank with confidence."], "on_the_method": {"known_error": "We have no test on magnets or on bands as narrow as its holes', whose masses depend strongly on the functional and the U, and whose real carriers often hop as small polarons."}}, "run_times": {"this_property": ["r²SCAN+U+rVV10 single point with band energies, 6 runs (13 atoms, 128 k-points, spin-polarised): from 11 s (bands at 28 k-points) to 77 s (bands at 320 k-points) on 16 vCPUs (Intel Xeon), summing to 3.6 min.", "BoltzTraP2, band interpolation and Boltzmann transport (13 atoms, 10 bands, 406 irreducible k-points): 6 s on 4 vCPUs (AMD EPYC).", "Together these used 57 vCPU-minutes."]}}